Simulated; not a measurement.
{"formula": "Na2SeO3", "space_group": "P2_1/c", "property": "electric field gradients and quadrupole couplings", "method": {"name": "r²SCAN", "program": "dft", "known_error": "In our tests on 74 crystals, 83 quadrupole couplings of various elements lay typically 10% from the measured ones, and within 25% four times in five, though small ones can be far off."}, "notes": ["The gradients are for atoms at rest. Vzz is the tensor's principal value of largest size. A coupling is the size of eQVzz/h, for the isotope's tabulated quadrupole moment Q (Stone, IAEA, INDC(NDS)-0833, 2021). A site's number counts its element's sites in the structure's order.", "The remaining notes are on the crystal's structure and ground state.", "The gap in r²SCAN is typically 20 to 30% too narrow, by our tests."], "values": {"sites": {"Na1": {"Vzz_1e21_V_per_m2": -0.73, "asymmetry": 0.56, "Vzz_axis": "at 16° to its shortest bond (to O)", "isotope": "23Na", "quadrupole_coupling_size_MHz": 1.84, "highest_NQR_line_MHz": 0.966}, "Na2": {"Vzz_1e21_V_per_m2": -1.13, "asymmetry": 0.52, "Vzz_axis": "towards a neighbouring O", "isotope": "23Na", "quadrupole_coupling_size_MHz": 2.85, "highest_NQR_line_MHz": 1.49}, "Se": {"Vzz_1e21_V_per_m2": -35.0, "asymmetry": 0.03}, "O1": {"Vzz_1e21_V_per_m2": 13.5, "asymmetry": 0.09, "isotope": "17O", "quadrupole_coupling_size_MHz": 8.35, "highest_NQR_line_MHz": 2.5}, "O2": {"Vzz_1e21_V_per_m2": 13.7, "asymmetry": 0.1, "isotope": "17O", "quadrupole_coupling_size_MHz": 8.46, "highest_NQR_line_MHz": 2.53}, "O3": {"Vzz_1e21_V_per_m2": 14.0, "asymmetry": 0.09, "isotope": "17O", "quadrupole_coupling_size_MHz": 8.7, "highest_NQR_line_MHz": 2.6}}}, "structure": {"cell": {"a": 4.865, "b": 9.942, "c": 6.816, "beta": 91.17}, "sites": [["Na", "4e", 0.2395, 0.087, 0.1497], ["Na", "4e", 0.2576, 0.7468, 0.0884], ["Se", "4e", 0.2761, 0.0836, 0.6872], ["O", "4e", 0.2181, 0.21, 0.8526], ["O", "4e", 0.2531, 0.558, 0.3302], ["O", "4e", 0.3779, 0.5995, 0.837]], "relaxed_in": "r²SCAN", "starting_structure": "a measured one from the Crystallography Open Database"}, "ground_state": {"method": "r²SCAN", "program": "dft", "energy_above_hull_meV_per_atom": 0, "magnetic_order": "none"}, "run_times": {"this_property": ["r²SCAN single point with electric field gradients (24 atoms, 120 k-points): 10 s on 16 vCPUs (AMD EPYC)."]}}